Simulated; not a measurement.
{"series": "Capture at the levels of Ga_Si–Ga_Si in SiGe, ordered as zinc blende (the real alloy is random)", "what_changes": "the charge", "about": "These values are gathered from the members' own records, and the series may have further members that aren't given here. A pair of members is compared in the methods that have both. The methods disagree on it if two put it in opposite orders, each by more than any stated margin, and it's otherwise too close to tell if one is within that margin. Signs are counted likewise. A percentage is null where the mean size is within the margin. Agreement between methods doesn't show that they're right.", "quantities": [{"quantity": "the level above the valence band, in eV", "methods_and_checks": ["DFT, in supercells of 120 to 224 sites, with the screened hybrid HSE06, r²SCAN with 1/ε∞ of exact exchange (DD-r²SCAN), the middle-range hybrid HISS and plain r²SCAN. Each has its own band edges and its own curves, along the line between the two charges' minima. A small v is a vacancy. HSE06's levels passed their lab check, missing 55 measured ones, mostly in Si, Ge and GaN, by 0.13 eV on average (10% of the gap), while HISS's and r²SCAN's failed it. HSE06's differences within a host missed by 0.14 eV, nearly their own mean size, its only three in oxides were about 0.4 eV too shallow, and no gate oxide or silicon nitride was checked."], "members": [{"member": "(0/-1)", "note": "Its own record has further notes.", "HSE06": 0.09, "HISS": 0.1}, {"member": "(-1/-2)", "note": "Its own record has further notes.", "HSE06": 0.29, "DD-r²SCAN": 0.3, "HISS": 0.37}], "agreement": {"margin": 0.03, "all methods": {"on_each_member's_sign": {"disagree": 0}, "on_each_pair's_order": {"disagree": 0}}, "HISS against HSE06": {"on_each_member's_sign": {"disagree": 0}, "on_each_pair's_order": {"disagree": 0}, "mean_difference": 0.045, "mean_absolute_difference_as_percent_of_the_mean_size": 23.7, "mean_absolute_difference_in_changes_between_members_as_percent_of_their_mean_size": 35.0}}}, {"quantity": "the mean of the two charges' relaxation energies, in eV", "methods_and_checks": ["DFT, in supercells of 120 to 224 sites, with the screened hybrid HSE06, r²SCAN with 1/ε∞ of exact exchange (DD-r²SCAN), the middle-range hybrid HISS and plain r²SCAN. Each has its own band edges and its own curves, along the line between the two charges' minima. A small v is a vacancy. These missed their lab check: 20 in HSE06, mostly in GaN, were too large by 0.17 eV on average (53% of their mean), as an offset and not a factor, though changes within a host were good to 28%."], "members": [{"member": "(0/-1)", "note": "Its own record has further notes.", "HSE06": 0.01, "HISS": 0.02}, {"member": "(-1/-2)", "note": "Its own record has further notes. HISS's rests on an extended curve.", "HSE06": 0.05, "DD-r²SCAN": 0.03, "HISS": 0.1}], "agreement": {"margin": 0.03, "all methods": {"on_each_member's_sign": {"agree": 0, "disagree": 0}, "on_each_pair's_order": {"disagree": 0}}, "HISS against HSE06": {"on_each_member's_sign": {"disagree": 0}, "on_each_pair's_order": {"disagree": 0}, "mean_difference": 0.03, "mean_absolute_difference_as_percent_of_the_mean_size": 100.0, "mean_absolute_difference_in_changes_between_members_as_percent_of_their_mean_size": 100.0}}}, {"quantity": "the classical barrier to capturing a hole, in eV, where the level is in the gap and the curves give one under 2.5", "methods_and_checks": ["DFT, in supercells of 120 to 224 sites, with the screened hybrid HSE06, r²SCAN with 1/ε∞ of exact exchange (DD-r²SCAN), the middle-range hybrid HISS and plain r²SCAN. Each has its own band edges and its own curves, along the line between the two charges' minima. A small v is a vacancy. These missed their lab check: half of 16 in HSE06 were 0.12 to 2.3 eV where the measured activation energy is under 0.09, so a high one doesn't show that the real capture is slow."], "members": [{"member": "(0/-1)", "note": "Its own record has further notes. HSE06's and HISS's rest on an extended curve."}, {"member": "(-1/-2)", "note": "Its own record has further notes. HSE06's, DD-r²SCAN's and HISS's rest on an extended curve."}]}]}